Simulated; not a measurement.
{"formula": "Ag6SeSF2", "space_group": "P1", "property": "Bader charges", "method": {"name": "r²SCAN, with Bader's analysis of the density", "program": "our DFT code", "known_error": "In our tests on over 100 crystals, our DFT code's and VASP's mean charges of an element differed by 0.01 e in the median, and by about 0.3 e at most, in perchlorates, where our DFT code's match a calculation with all the electrons."}, "notes": ["Sites are numbered by element in the order of the structure's list, and are given only where an element's atoms differ by 0.05 e or more.", "A Bader charge is not an oxidation state: in a salt it's usually smaller, and in an alloy it also counts how the atoms share the space.", "Our own script averages the atoms' charges, and gives any maximum of the density on a bond between two like atoms of a non-metal or metalloid to those atoms.", "The remaining notes are on the crystal's structure and ground state.", "r²SCAN puts Cu's and Ag's filled d levels too high, so such a compound's gap is typically 0.6 to 1.1 eV too narrow, and can close."], "structure": {"cell": {"a": 6.123, "b": 6.396, "c": 6.385, "alpha": 61.15, "beta": 64.39, "gamma": 62.47}, "sites": [["Ag", "1a", 0, 0, 0], ["Ag", "1a", 0.0258, 0.6277, 0.8346], ["Ag", "1a", 0.0957, 0.4034, 0.5078], ["Ag", "1a", 0.3201, 0.8047, 0.3064], ["Ag", "1a", 0.5473, 0.837, 0.6215], ["Ag", "1a", 0.6477, 0.2969, 0.3427], ["Se", "1a", 0.3668, 0.1815, 0.8189], ["S", "1a", 0.7907, 0.6831, 0.2613], ["F", "1a", 0.6752, 0.4451, 0.9342], ["F", "1a", 1.0003, 0.0489, 0.5359]], "relaxed_in": "r²SCAN", "starting_structure": "a calculated one from the Alexandria database"}, "values": {"mean_charges_e": {"Ag": 0.44, "Se": -0.42, "S": -0.7, "F": -0.76}, "charges_of_unlike_sites_e": {"Ag1": 0.39, "Ag2": 0.47, "Ag3": 0.4, "Ag4": 0.44, "Ag5": 0.43, "Ag6": 0.51}, "mean_basin_volumes_Å3": {"Ag": 19.1, "Se": 25.0, "S": 20.7, "F": 13.5}}, "ground_state": {"method": "r²SCAN", "program": "our DFT code", "energy_above_hull_meV_per_atom": 17, "magnetic_order": "none"}, "run_times": {"this_property": ["Our DFT code, r²SCAN single point with Bader charges (10 atoms, 6×6×6 k-mesh): 15 s on 16 vCPUs (AMD EPYC)."]}}